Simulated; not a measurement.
{"formula": "La2BiRhO6", "space_group": "P2_1/c", "property": "electric field gradients and quadrupole couplings", "method": {"name": "r²SCAN", "program": "dft", "known_error": "In our tests on 74 crystals, 83 quadrupole couplings of various elements lay typically 10% from the measured ones, and within 25% four times in five, though small ones can be far off."}, "notes": ["The gradients are for atoms at rest. Vzz is the tensor's principal value of largest size. A coupling is the size of eQVzz/h, for the isotope's tabulated quadrupole moment Q (Stone, IAEA, INDC(NDS)-0833, 2021, and for Bi arXiv:2503.19488). A site's number counts its element's sites in the structure's order. The gradients are calculated with harder PAW data than usual, which can change the gradients at elements other than Bi by about a tenth.", "Spin–orbit coupling is left out, which can move the gradients at and beside Bi. In our tests it moved some heavy elements' by next to nothing, and Bi's in Bi₂Se₃ by over half.", "The remaining notes are on the crystal's structure and ground state.", "In our tests on compounds of Rh, Ir, Pd, Pt or Au with oxygen or a halogen, the gap in r²SCAN was typically 30 to 50% narrower than HSE06's, which may itself be too wide.", "With spin–orbit coupling a gap in r²SCAN is usually too narrow, so it needn't be nearer the real one than the gap without."], "caution": "Some of these results are doubtful; see the notes after them.", "structure": {"cell": {"a": 5.723, "b": 6.073, "c": 9.925, "beta": 123.61}, "sites": [["La", "4e", 0.272, 0.0628, 0.75], ["Bi", "2a", 0, 0, 0], ["Rh", "2d", 0.5, 0, 0.5], ["O", "4e", 0.1454, 0.0531, 0.2694], ["O", "4e", 0.2642, 0.6845, 0.0589], ["O", "4e", 0.3936, 0.2111, 0.067]], "relaxed_in": "r²SCAN", "starting_structure": "a calculated one from the Alexandria database"}, "values": {"sites": {"La": {"Vzz_1e21_V_per_m2": -14.1, "asymmetry": 0.48, "isotope": "139La", "quadrupole_coupling_size_MHz": 70.4, "highest_NQR_line_MHz": 14.7}, "Bi": {"Vzz_1e21_V_per_m2": 6.52, "asymmetry": 0.99, "isotope": "209Bi", "quadrupole_coupling_size_MHz": 66.5, "highest_NQR_line_MHz": 10.2}, "Rh": {"Vzz_1e21_V_per_m2": 1.62, "asymmetry": 0.89}, "O1": {"Vzz_1e21_V_per_m2": 7.96, "asymmetry": 0.24, "isotope": "17O", "quadrupole_coupling_size_MHz": 4.93, "highest_NQR_line_MHz": 1.46}, "O2": {"Vzz_1e21_V_per_m2": 8.36, "asymmetry": 0.14, "isotope": "17O", "quadrupole_coupling_size_MHz": 5.18, "highest_NQR_line_MHz": 1.55}, "O3": {"Vzz_1e21_V_per_m2": 8.21, "asymmetry": 0.14, "isotope": "17O", "quadrupole_coupling_size_MHz": 5.08, "highest_NQR_line_MHz": 1.52}}}, "ground_state": {"method": "r²SCAN", "program": "dft", "energy_above_hull_meV_per_atom": 105, "magnetic_order": "none"}, "notes_on_the_results": {"notes": ["By Löwdin's projections, Bi's p orbital along the axis of Vzz holds 0.55 electrons, and the two across it 0.57 each on average. These counts move charge from anions to cations, so they compare only between sites with like neighbours, and to about 0.03 electron. In our tests an imbalance of under 0.2 electron followed the gradient poorly.", "Where the asymmetry is near 1, Vzz's sign and axis say little."]}, "run_times": {"this_property": ["r²SCAN single point with electric field gradients (20 atoms, 140 k-points, 800 eV cutoff): 33 s on 16 vCPUs (AMD EPYC).", "r²SCAN single point (20 atoms, 140 k-points): 17 s on 16 vCPUs (AMD EPYC).", "Together these used 13 vCPU-minutes."]}}